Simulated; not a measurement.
{"formula": "Ga3O3(PO4)", "space_group": "R3m", "property": "point defect", "of": {"defect": "O vacancy", "site": ["O", "9b", 0.2265, 0.7735, 0.1965]}, "method": {"name": "DD-RSH-CAM supercell at one k-point, with the atoms held where r²SCAN left them after a search in PBEsol, and corrected for its size", "program": "VASP 6.6.1, with our DFT code for the band gap and the permittivities, and pydefect 0.10.1 for the correction", "known_error": "Seven anion vacancies' levels were 0.2 eV from measured ones on average."}, "notes": ["Only the nearest neighbours are listed, so longer bonds may be left out.", "In our tests on nine oxides of Zn, Cd or main-group metals, DD-RSH-CAM's gap was always wider than the measured one, by 0.7 eV on average. So this gap may be too wide, and levels may lie nearer one edge or both than is given.", "The remaining notes are on the crystal's structure and ground state.", "The gap in r²SCAN is typically 20 to 30% too narrow, by our tests."], "caution": "Some of these results are doubtful; see the notes after them.", "structure": {"cell": {"a": 7.904, "c": 6.739}, "sites": [["Ga", "9b", 0.1299, 0.8701, 0], ["P", "3a", 0, 0, 0.5894], ["O", "3a", 0, 0, 0.8238], ["O", "9b", 0.207, 0.793, 0.772], ["O", "9b", 0.2265, 0.7735, 0.1965]], "relaxed_in": "r²SCAN", "starting_structure": "a measured one from the Crystallography Open Database"}, "values": {"host_band_gap_eV": 7.43, "stable_charges": [2, 0], "further_charges_may_be_stable": true, "transition_levels": [{"charges": "+2/0", "above_valence_band_eV": 4.83, "below_conduction_band_eV": 2.6}]}, "ground_state": {"method": "r²SCAN", "program": "our DFT code", "energy_above_hull_meV_per_atom": 0, "magnetic_order": "none"}, "notes_on_the_results": {"notes": ["Charges from +2 to 0 were calculated, in a supercell of 88 atoms whose images lie 10.2 Å apart. There, at one mean-value k-point, away from Γ, VASP relaxed seven defect structures with PBEsol, and then, with r²SCAN, the best at each charge that the defect held. A relaxation stops, often at its first step in the second functional, once it is predicted to gain under 4 meV more in the first or 8 meV in the second, and that gain is counted. One that runs out of steps may have up to 50 meV left. The size correction (after Kumagai and Oba) uses a static permittivity of 7.6 to 9.4 by axis. Of three sites it is on the one that is lowest at a charge of +2, by 0.62 and 2.08 eV in PBEsol. Its other charges were started only there, and on another site its levels may differ.", "VASP then ran DD-RSH-CAM on three of the defect's structures and on the perfect cell, with the atoms held. Those are the states that were stable in r²SCAN or might become so, and the hybrid hasn't tested any other charge. The valence-band top is the perfect cell's highest level, moved by r²SCAN's step from its k-point to the true top, and the gap of 7.4 eV is DD-RSH-CAM's by our DFT code. DD-RSH-CAM's share of exact exchange falls from 100% at short range to 31% at long range, which is the inverse of the crystal's electronic permittivity, and is half way between at 0.3 Å.", "As the Fermi level rises through the gap, the defect's charge goes from +2 to 0. (+2/0) lies 4.83 eV above the valence-band top and 2.60 eV below the conduction-band bottom. It takes more than one electron at once (negative U), and there the charge +1 lies 1.09 eV higher. No negative state was found to be stable in the gap.", "Counting from the valence-band top, the study from r²SCAN's energies, in HSE06's gap of 5.4 eV, has (+2/0) at 3.12 eV. That puts (+2/0) 2.31 eV below HSE06's conduction-band bottom.", "At a charge of +2, one P atom nearby moves 1.0 Å away from the site, and then has 4 O at 1.49 to 1.64 Å. At a charge of 0, its nearest P (at first 1.52 Å away) moves about 0.25 Å inwards.", "At a charge of +2, DD-RSH-CAM leaves a force of 1.1 eV/Å, net of any in the perfect cell, on an atom, so that state might gain up to some tenths of an eV by relaxing.", "No run was made at a negative charge, since the search stops where PBEsol shows no level of the defect's own for more electrons, so such a state isn't ruled out."]}, "run_times": {"this_property": ["Our DFT code, r²SCAN DFPT permittivity and Born charges with their ground state (11 atoms, 100 k-points, further k-points of its own for the field's response): 10 s on 16 vCPUs (AMD EPYC).", "Our DFT code, RPA@r²SCAN dielectric matrix at one q-point with its ground state (11 atoms, 4 k-points, 1,091 empty bands, 150 eV screening cutoff): 22 s on 16 vCPUs (AMD EPYC).", "Our DFT code, DD-RSH-CAM single point (11 atoms, 54 k-points): 18 s on 16 vCPUs (AMD EPYC).", "Our DFT code, DD-RSH-CAM's screened stand-in single point with band energies (11 atoms, 54 k-points, bands at 3 k-points): 32 s on 16 vCPUs (AMD EPYC).", "Our DFT code, r²SCAN single point (11 atoms, 100 k-points): 9 s on 4 vCPUs (AMD EPYC).", "Our DFT code, HSE06 single point with band energies (11 atoms, 54 k-points, bands at 3 k-points): 27 s on 16 vCPUs (AMD EPYC).", "Our DFT code, r²SCAN single point with band energies (11 atoms, 160 k-points, bands at 4 k-points): 14 s on 4 vCPUs (AMD EPYC).", "Our DFT code, r²SCAN DFPT Γ-point phonons, permittivity and Born charges with their ground state (11 atoms, 100 k-points, further k-points of its own for the field's response): 19 s on 16 vCPUs (AMD EPYC).", "pydefect, finite-size charge corrections, 10 runs: 2 s each on 4 vCPUs, summing to 20 s.", "Its runs, timed or not, include those on the perfect crystal, and the semilocal search for the defect's structures."]}}